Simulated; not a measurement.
{"subject": "GaN with Hg on 2.78% of the Ga sites (1.2×10²¹ cm⁻³)", "series": ["Dopants on 2.78% of the Ga sites of GaN (1.2×10²¹ cm⁻³)", "Hg on Ga in GaN"], "host": {"name": "GaN", "space_group": "P6_3mc", "conventional_vectors_ang": {"a": [1.592, 2.757, 0.0], "b": [1.592, -2.757, 0.0], "c": [0.0, 0.0, -5.184]}, "about": "Its lattice was relaxed beforehand in our DFT code, with r²SCAN.", "conduction_edge_at": "Γ", "valence_edge_at": "Γ"}, "cell": {"about": "One neutral dopant in a periodic cell with the undoped lattice, so the dopants form an ordered array, all of them substitutional, with no pairs, clusters or compensating defects. It doesn't show whether so much can be dissolved, or how much of it would be active in a real sample. In particular, one neutral dopant can't form a negative DX centre by taking another's electron.", "formula": "Ga35N36Hg", "nearest_dopants_apart_ang": 9.6, "vectors_ang": [[4.776, -8.272, 0.0], [-4.776, -8.272, 0.0], [0.0, 0.0, -10.369]]}, "structure": {"method": "r²SCAN in VASP 6.6.1 (our patched build), on a k-mesh of 3×3×3, through Γ, with our own optimiser. PBEsol first relaxed 6 starts with no symmetry in a cell of 72 atoms: the dopant on its site, with its neighbours moved out or in, with a bond broken in either of two ways, and shaken. r²SCAN then relaxed the lowest few there, each with the symmetry that it nearly had, and the best once more with no symmetry and a bond stretched. A form with less symmetry is taken only if it's lower by about 0.03 eV. In r²SCAN, a dopant whose valence differs from the replaced atom's began with a moment, and unless one is given lost it, or was lower without it. A hybrid's own relaxation, which wasn't run, might trap a carrier that this leaves free.", "site": "Ga site, beside 4 N", "point_group": "3m", "keeps_the_site's_symmetry": true, "dopant's_move_ang": 0.08, "bonds_ang": ["N 2.174", "N 2.216", "N 2.216", "N 2.216"], "moment_bohr_magnetons": 0.99, "the_replaced_atom's_bonds_ang": ["N 1.946", "N 1.946", "N 1.946", "N 1.954"], "atoms_near_the_dopant_ang": ["Hg 0.000 0.000 0.000", "N 0.000 0.000 2.174", "N 0.000 2.059 -0.819", "N -1.784 -1.030 -0.819", "N 1.784 -1.030 -0.819", "Ga 0.000 1.865 2.571", "Ga -1.615 -0.932 2.571", "Ga 1.615 -0.932 2.571", "Ga -1.598 -2.775 -0.072", "Ga 1.605 2.772 -0.072", "Ga 1.598 -2.775 -0.072", "Ga 3.203 0.004 -0.072", "Ga -1.605 2.772 -0.072", "Ga -3.203 0.004 -0.072", "Ga 0.000 1.861 -2.722", "Ga -1.611 -0.930 -2.722", "Ga 1.611 -0.930 -2.722", "N 0.000 0.000 -3.308", "N -1.592 -2.754 1.878", "N 1.589 2.756 1.878", "N 1.592 -2.754 1.878", "N 3.181 -0.002 1.878", "N -1.589 2.756 1.878", "N -3.181 -0.002 1.878", "N 0.000 -3.676 -0.715", "N 3.184 1.838 -0.715", "N -3.184 1.838 -0.715"]}, "lattice_strain": {"method": "r²SCAN in VASP 6.6.1 (our patched build): the doped cell's stress, less the undoped cell's and corrected for the plane waves' cutoff and the forces left on its atoms, over the host's stiffness. This is the strain that would free the cell, to first order, averaged over the dopant's orientations. It includes the free carriers' own effect. The bands below are at the undoped lattice, and the gap's further change is the undoped host's under this strain, in r²SCAN.", "known_error": "Against measured lattices, for 17 dopants in Si, Ge, diamond, GaAs, GaSb and two oxides, the median error in the strain over the dopants' density was 0.25 Å³, or 9%, with every sign right, which passed our check. In those oxides, Nb's in SrTiO₃ was 1% too large, and Sn's in In₂O₃ 37% too small. It has no layered host.", "mean_linear_strain_percent": 0.394, "by_axis_percent": {"across c": 0.298, "along c": 0.588}, "linear_strain_over_the_dopants'_density_ang3": 3.23, "gap's_further_change_eV": -0.092}, "bands": {"method": "Each method is a self-consistent run in VASP 6.6.1 (our patched build) on the structure above, with a Gaussian smearing of 0.08 eV and no spin–orbit coupling. Our own script unfolds its orbitals by projecting them on the host's Bloch states. A doped cell's band edge is where most of the weight of the host's edge state has gone, so the dopant's own states may lie in the gap beyond it. Where the dopant splits degenerate states, an edge or valley is the mean of those that fold onto one k-point of the cell. Changes are from the same cell with no dopant, and an edge's own shift is against the mean potential at the cores of the host's atoms beyond the dopant's neighbours. A share on an atom is that of the weight within all the atoms' spheres. Carriers count as free where over half of their orbital (or 35%, if that gives a whole number of them) lies on the host's few states nearest the edge, or nearly all on its nearest dozen, and the edge itself holds some. Two filled orbitals that share one such state evenly count as one. The plane waves reach 430 eV, with the PAW files Ga_d_GW, Hg and N_GW. Levels are from the doped cell's valence edge, and their ranges are over the k-points that were run. The dopant's own are the states with over a quarter of their weight on it, within the energies that were looked at. For these levels, an edge that isn't well defined is taken as the undoped cell's, aligned by the potential at the cores, or, in a cell with no free carriers or partly filled band, as its lowest empty level, if that is higher.", "known_error": "Which of a dopant's carriers are bound, and its own levels, weren't checked against measurements, and one dopant in a cell can't be a mixture of charge states. Mo on 6.25% of In₂O₃'s In sites has no free electrons here in HSE06, though measured Mo-doped films have 2 to 5×10²⁰ cm⁻³. In our tests on F in ZnO and Al in Si, a cutoff of 620 eV with finer grids moved the meta-GGAs' change of gap, Fermi level and mass by at most 1%. For Al in 54 atoms of Si, a finer k-mesh moved HSE06's by 3%, 1% and under 1%. The array's shape matters. For 147 dopants in two shapes of cell, scaled to one concentration, r²SCAN's change of gap differed by a median of 0.012 eV (28% of it), and for one in ten by over 0.04 eV, or more than its own size. ", "HSE06, a screened hybrid": {"k_mesh": "2×2×2, shifted off Γ", "spin": "It was started with a moment, and the array's moments are all parallel. An edge's level is the two spins' mean.", "outcome": "It gives no free carriers to the host's bands. The Fermi level lies in a partly filled band of the dopant's own making.", "moment_bohr_magnetons": {"cell": 1.0, "in_the_dopant's_sphere": 0.07, "in_its_neighbours'": 0.53}, "undoped_gap_eV": 3.199, "conduction_edge": {"shift_eV": -0.038, "weight_kept_percent": 99, "on_the_dopant_percent": 2.5, "minority_spin_over_majority_eV": 0.028}, "valence_edge": {"note": "It isn't well defined, since the dopant spreads its weight over levels that lie well apart.", "split_in_the_minority_spin_between": [{"shift_eV": -0.132, "weight_percent": 71}, {"shift_eV": 0.797, "weight_percent": 24}]}, "valence_band_at_the_level_that_one_hole_for_each_dopant_would_reach": {"slope_over_the_undoped_band's": 0.91, "at_each_pair_of_k_points": [0.91, 0.91], "with_only_the_seven_nearest_put_down_to_the_array": 0.88, "with_the_array's_own_slowing": 0.67, "weight_kept_percent": 69, "on_the_dopant_percent": 3.5, "mostly_in_its_shell": "d", "on_the_replaced_atom_when_undoped_percent": 0.6}, "impurity_bands_in_the_gap": [{"spin": "minority", "range_at_its_few_k_points_eV": [0.01, 0.8], "on_the_dopant_percent": 15, "on_its_neighbours_percent": 42, "can_hold_electrons": 1}, {"spin": "minority", "range_at_its_few_k_points_eV": [0.66, 0.8], "on_the_dopant_percent": 15, "on_its_neighbours_percent": 47, "can_hold_electrons": 1}], "energies_looked_at_eV": [-1.1, 6.7], "notes": ["Its k-mesh is too coarse to give a wide band's mean level or filling, and may part one such band into several entries."]}, "r²SCAN, a meta-GGA": {"k_mesh": "4×4×4, shifted off Γ", "spin": "It was started with a moment, and the array's moments are all parallel. An edge's level is the two spins' mean.", "outcome": "The dopant mixes so strongly with the host's valence band that its holes are neither clearly free nor clearly bound, so they are given no number, Fermi level or mass.", "moment_bohr_magnetons": {"cell": 1.0, "in_the_dopant's_sphere": 0.08, "in_its_neighbours'": 0.47}, "undoped_gap_eV": 2.327, "conduction_edge": {"shift_eV": -0.03, "weight_kept_percent": 99, "on_the_dopant_percent": 2.4, "minority_spin_over_majority_eV": 0.032}, "valence_edge": {"note": "It isn't well defined, since the dopant spreads its weight over levels that lie well apart.", "split_in_the_minority_spin_between": [{"shift_eV": -0.147, "weight_percent": 62}, {"shift_eV": 0.451, "weight_percent": 33}]}, "impurity_bands_in_the_gap": [{"spin": "minority", "mean_eV": 0.21, "range_eV": [-0.03, 0.45], "filled_percent": 50, "on_the_dopant_percent": 15, "on_its_neighbours_percent": 42, "can_hold_electrons": 2}], "energies_looked_at_eV": [-1.1, 5.8]}, "TASK, a meta-GGA made for band gaps": {"k_mesh": "4×4×4, shifted off Γ", "spin": "It was started with a moment, and the array's moments are all parallel. An edge's level is the two spins' mean.", "outcome": "The dopant mixes so strongly with the host's valence band that its holes are neither clearly free nor clearly bound, so they are given no number, Fermi level or mass.", "moment_bohr_magnetons": {"cell": 1.0, "in_the_dopant's_sphere": 0.08, "in_its_neighbours'": 0.51}, "undoped_gap_eV": 2.987, "conduction_edge": {"shift_eV": -0.061, "weight_kept_percent": 98, "on_the_dopant_percent": 3.3, "minority_spin_over_majority_eV": 0.036}, "valence_edge": {"note": "It isn't well defined, since the dopant spreads its weight over levels that lie well apart.", "split_in_the_minority_spin_between": [{"shift_eV": -0.157, "weight_percent": 60}, {"shift_eV": 0.462, "weight_percent": 35}]}, "impurity_bands_in_the_gap": [{"spin": "minority", "mean_eV": 0.22, "range_eV": [-0.02, 0.46], "filled_percent": 50, "on_the_dopant_percent": 15, "on_its_neighbours_percent": 42, "can_hold_electrons": 2}], "energies_looked_at_eV": [-1.1, 6.4]}, "LAK, a meta-GGA made for gaps and bonding": {"k_mesh": "4×4×4, shifted off Γ", "spin": "It was started with a moment, and the array's moments are all parallel. An edge's level is the two spins' mean.", "outcome": "The dopant mixes so strongly with the host's valence band that its holes are neither clearly free nor clearly bound, so they are given no number, Fermi level or mass.", "moment_bohr_magnetons": {"cell": 1.0, "in_the_dopant's_sphere": 0.08, "in_its_neighbours'": 0.5}, "undoped_gap_eV": 2.704, "conduction_edge": {"shift_eV": -0.044, "weight_kept_percent": 99, "on_the_dopant_percent": 2.9, "minority_spin_over_majority_eV": 0.037}, "valence_edge": {"note": "It isn't well defined, since the dopant spreads its weight over levels that lie well apart.", "split_in_the_minority_spin_between": [{"shift_eV": -0.142, "weight_percent": 64}, {"shift_eV": 0.484, "weight_percent": 31}]}, "valence_band_at_the_level_that_one_hole_for_each_dopant_would_reach": {"slope_over_the_undoped_band's": 0.89, "at_each_pair_of_k_points": [0.89, 0.89], "with_only_the_seven_nearest_put_down_to_the_array": 0.84, "with_the_array's_own_slowing": 0.57, "weight_kept_percent": 58, "on_the_dopant_percent": 5.3, "mostly_in_its_shell": "d", "on_the_replaced_atom_when_undoped_percent": 0.7}, "impurity_bands_in_the_gap": [{"spin": "minority", "mean_eV": 0.25, "range_eV": [0.01, 0.49], "filled_percent": 50, "on_the_dopant_percent": 15, "on_its_neighbours_percent": 43, "can_hold_electrons": 2}], "energies_looked_at_eV": [-1.1, 6.2]}}, "run_times": ["PBEsol relaxation of a doped cell in VASP, 6 runs (72 atoms): 206 to 379 s each on 8 vCPUs (AMD EPYC).", "r²SCAN relaxation of a doped cell in VASP, 2 runs (72 atoms): 1,915 to 4,285 s each on 32 vCPUs (AMD EPYC, Intel Xeon).", "r²SCAN stress of the doped cell in VASP (72 atoms): 2,421 s on 32 vCPUs (AMD EPYC).", "r²SCAN stress of the undoped cell in VASP (72 atoms): 1,256 s on 16 vCPUs (AMD EPYC).", "r²SCAN bands of the doped cell in VASP (72 atoms): 1,467 s on 32 vCPUs (AMD EPYC).", "r²SCAN bands of the undoped cell in VASP (72 atoms): 516 s on 32 vCPUs (AMD EPYC).", "TASK bands of the doped cell in VASP (72 atoms): 1,988 s on 32 vCPUs (AMD EPYC).", "TASK bands of the undoped cell in VASP (72 atoms): 587 s on 32 vCPUs (AMD EPYC).", "LAK bands of the doped cell in VASP (72 atoms): 1,929 s on 32 vCPUs (AMD EPYC).", "LAK bands of the undoped cell in VASP (72 atoms): 595 s on 32 vCPUs (AMD EPYC).", "HSE06 bands of the doped cell in VASP (72 atoms): 9,364 s on 32 vCPUs (AMD EPYC).", "HSE06 bands of the undoped cell in VASP (72 atoms): 4,705 s on 32 vCPUs (AMD EPYC)."]}